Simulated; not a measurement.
{"formula": "Ta2CSe2", "space_group": "R-3m", "property": "orbital make-up of the electronic states", "method": {"name": "r²SCAN+rVV10, with Löwdin's projections of the states", "program": "our DFT code", "known_error": "In our tests on 61 crystals, our DFT code and VASP agreed within 0.05 eV on a centre and 1 point on a share nine times in ten, but another choice of orbitals often changes a share by 10 to 60% of itself, and typically moves a centre by 0.1 eV, or by 0.3 for an early metal's d and 0.7 for a metal's p."}, "notes": ["Our DFT code projects the states on free atoms' orbitals, made orthogonal by Löwdin's method, and our own script averages over energy, so counts and shares are approximate.", "A shell's centre is the mean energy of the middle 80% of its filled states, over all its element's atoms, and its marks are the means around their 10% and 90% points. Its count includes its share of the bonds, so a formally empty shell has one too.", "Energies are from the Fermi level, and states are counted down to −17 eV. A shell may have gaps between its marks, so its centre is a mean and needn't be a level. Weight in a distant band can pull a mark far out, and the centre too.", "Densities of states are of both spins, and are converged to about 5%, except beside narrow peaks and in dips. Those at the Fermi level are averaged over about 0.1 eV, so beside a steep edge they take in its tail.", "The rest of the states lies in shells that aren't named, such as most elements' outer s, or in no orbital, as between the atoms. Most metals' empty p shells aren't projected on, so their neighbours' counts and shares take in part of that weight.", "These states are calculated without spin–orbit coupling, which would split Se 4p and Ta 5d."], "structure": {"cell": {"a": 3.322, "c": 27.351}, "sites": [["Ta", "6c", 0, 0, 0.3753], ["C", "3a", 0, 0, 0], ["Se", "6c", 0, 0, 0.2266]], "relaxed_in": "r²SCAN+rVV10", "starting_structure": "a calculated one from the Alexandria database"}, "values": {"filled_shells": {"Ta 5d": {"electrons_per_atom": 3.8, "centre_eV": null, "lower_mark_eV": null, "upper_mark_eV": -1.1}, "C 2p": {"electrons_per_atom": 3.4, "centre_eV": -5.08, "lower_mark_eV": -6.9, "upper_mark_eV": -2.6}, "Se 4p": {"electrons_per_atom": 4.3, "centre_eV": -3.53, "lower_mark_eV": -5.8, "upper_mark_eV": -1.5}}, "states_at_the_fermi_level_per_eV_per_atom": 0.18, "mean_states_per_eV_per_atom_in_ranges_from_the_fermi_level": {"−1.5 to 0 eV": 0.31, "−0.3 to 0 eV": 0.14, "0 to 0.3 eV": 0.21, "0 to 1.5 eV": 0.28}, "shares_at_the_fermi_level_percent": {"Ta 5d": 62, "Se 4p": 28, "C 2p": 6, "the rest": 3}, "states_at_the_fermi_level_per_eV_per_atom_of_its_element": {"Ta 5d": 0.27, "C 2p": 0.056, "Se 4p": 0.12}}, "ground_state": {"method": "r²SCAN+rVV10", "program": "our DFT code", "energy_above_hull_meV_per_atom": 0, "magnetic_order": "none"}, "notes_on_the_results": {"notes": ["Part of Ta 5d lies far down, among the s bands, which pull its lower mark down to −10.2 eV, and can pull its centre too, which comes out at −4.17 eV, so neither is given as a value.", "Within 1.5 eV of the Fermi level the density of states, per eV and atom and averaged over about 0.1 eV, is highest (0.60) at −1.30 eV. It stays above half of that from −1.48 to −0.58 eV. Within 1.5 eV of the Fermi level it is lowest (0.13) at −0.25 eV.", "The remaining notes are on the crystal's structure and ground state.", "An estimate puts this formula's other structure higher. It rests on a stored DFT result in VASP's r²SCAN+rVV10, shifted by a fit to the scale of our DFT code's r²SCAN+rVV10. Only the shift depends on a structure that a learned potential relaxed."]}, "run_times": {"this_property": ["Our DFT code, r²SCAN+rVV10 single point with density of states (5 atoms, 12×12×12 k-mesh, 23×23×23 k-mesh for the density of states): 19 s on 16 vCPUs (AMD EPYC)."]}}